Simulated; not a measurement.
{"formula": "HfTi3Ru4", "space_group": "Pmmm", "property": "Bader charges", "method": {"name": "r²SCAN, with Bader's analysis of the density", "program": "our DFT code", "known_error": "In our tests on over 100 crystals, our DFT code's and VASP's mean charges of an element differed by 0.01 e in the median, and by about 0.3 e at most, in perchlorates, where our DFT code's match a calculation with all the electrons."}, "notes": ["Sites are numbered by element in the order of the structure's list, and are given only where an element's atoms differ by 0.05 e or more.", "A Bader charge is not an oxidation state: in a salt it's usually smaller, and in an alloy it also counts how the atoms share the space.", "Our own script averages the atoms' charges, and gives any maximum of the density on a bond between two like atoms of a non-metal or metalloid to those atoms.", "Electrons between the atoms, as in an electride, count as an atom's unless the density has a maximum there.", "The values leave out spin–orbit coupling."], "values": {"mean_charges_e": {"Hf": 1.54, "Ti": 1.45, "Ru": -1.48}, "charges_of_unlike_sites_e": {"Ru1": -1.51, "Ru2": -1.44, "Ru3": -1.48}, "mean_basin_volumes_Å3": {"Hf": 12.2, "Ti": 9.3, "Ru": 20.1}}, "structure": {"cell": {"a": 3.113, "b": 4.405, "c": 8.784}, "sites": [["Hf", "1a", 0, 0, 0], ["Ti", "1c", 0, 0, 0.5], ["Ti", "2r", 0, 0.5, 0.2556], ["Ru", "1f", 0.5, 0.5, 0], ["Ru", "1h", 0.5, 0.5, 0.5], ["Ru", "2s", 0.5, 0, 0.2581]], "relaxed_in": "r²SCAN", "starting_structure": "a calculated one from the Alexandria database"}, "ground_state": {"method": "r²SCAN", "program": "our DFT code", "energy_above_hull_meV_per_atom": 26, "magnetic_order": "none"}, "run_times": {"this_property": ["Our DFT code, r²SCAN single point with Bader charges (8 atoms, 704 k-points): 33 s on 4 vCPUs (AMD EPYC)."]}}